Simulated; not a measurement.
{"formula": "Sr3Ag2Sb3", "space_group": "Cmcm", "property": "optical response and colour of a metal", "method": {"name": "r²SCAN+rVV10", "program": "dft", "known_error": "In our tests on 21 metals, its reflectance near 633 nm missed the measured one by 4 percentage points in the median, but by 19 to 28 in copper, TiN and AuAl₂, and in an earlier test by 38 in VN."}, "notes": ["The spectrum is that of independent particles, without local fields or spin–orbit coupling. The free electrons' damping isn't calculated, but taken as 0.1 eV. The transitions between bands are smeared by 0.1 eV, and their lifetimes, which would smooth peaks and dips, are left out.", "A reflectance is a flat surface's at normal incidence, and the colour is that of its mirror reflection in daylight. They and ε are means over polarisations. The film is free-standing and has that mean ε, and the sunlight is AM1.5G. The sphere is far smaller than the wavelength, and a value for a range is a mean over photon energy.", "r²SCAN+rVV10 puts the filled d bands of Ag too high, so any transitions from them begin too low, in a true metal by some tenths of an eV.", "The lowest plasmon is taken as the first energy at which ε₁ rises through zero with an ε₂ under 2, or under 5 if that zero is sharp. The strongest peak of energy loss can lie far higher. Over 8 eV ε₁ often grazes zero, so the plasmon can be many eV wide, and another zero could have counted. Its energy hasn't been tested against measurement."], "structure": {"cell": {"a": 4.745, "b": 12.107, "c": 16.162}, "sites": [["Sr", "4c", 0, 0.1488, 0.25], ["Sr", "8f", 0, 0.419, 0.1026], ["Ag", "8f", 0, 0.2736, 0.6007], ["Sb", "4c", 0, 0.8541, 0.25], ["Sb", "8f", 0, 0.1252, 0.0475]], "relaxed_in": "r²SCAN+rVV10", "starting_structure": "a calculated one from the Alexandria database"}, "values": {"unscreened_plasma_energy_of_free_electrons_eV": 1.87, "least_unscreened_plasma_energy_over_polarisations_eV": 1.53, "polarisation_of_plasmon_and_onset": "along a", "lowest_plasmon_eV": 12.27, "interband_onset_eV": null, "reflectance_percent": {"450 nm": 44, "550 nm": 35, "633 nm": 36, "650 nm": 36}, "permittivity_at_633_nm": {"ε1": 8.5, "ε2": 9.0}, "interband_ε2": {"0.5 eV": 12, "0.75 eV": 7.9, "1 eV": 6.6, "1.25 eV": 9.7, "1.5 eV": 10, "2 eV": 8.8, "3 eV": 15, "5 eV": 6.2}, "colour_CIELAB": {"L*": 67, "a*": 3, "b*": -9, "C*": 9}, "sunlight_absorbed_by_an_opaque_piece_percent": 62, "daylight_through_a_10_nm_film_percent": 40, "width_of_hyperbolic_range_eV": 0.09, "absorption_of_a_small_sphere_in_water_um2_per_um3": {"400 to 700 nm": 10, "700 to 1350 nm": 4.6}, "mean_interband_ε2_from_800_to_2500_nm": 9.3}, "ground_state": {"method": "r²SCAN+rVV10", "program": "dft", "energy_above_hull_meV_per_atom": 95, "magnetic_order": "none"}, "notes_on_the_results": {"notes": ["The free electrons' plasma energy is 1.87 eV (2.3 along a, 1.5 along b and 1.7 along c). The plasmon is given for light polarised along a, where the crystal conducts best. That polarisation's ε₁ first rises through zero at 0.63 eV, but with an ε₂ of 5.5 that is too damped to count as a plasmon. The lowest zero that is sharp, or has little loss, is the plasmon at 12.27 eV.", "Up to 8 eV, the mean ε₂ of the transitions between bands has local peaks of 11 at 1.6 eV and 16 at 2.8 eV. For light polarised along a, the ε₂ of the transitions between bands is already over 1 at 0.3 eV, the lowest energy that is looked at, so no onset is given. A clear window, in which it stays under 1 just above the plasmon, is looked for only where the plasmon lies under 5 eV.", "At 633 nm, depending on the polarisation, it reflects 33% along a, 39% along b and 35% along c, a contrast of 6 points.", "The absorption of a small sphere of it in water has no strong, clear peak between 0.5 and 5 eV, but rises to 73 μm² per μm³ by 5 eV. The sphere's plasmon needs ε₁ near −3.5 and a small ε₂.", "From 0.41 eV to 0.50 eV the crystal is hyperbolic: ε₁ is negative for one polarisation and positive for another, and in both larger in size than ε₂. The loss matters least at 0.44 eV, where ε is −15 + 10i along a, −0.07 + 27i along b and 14 + 12i along c. Its lower end is set by the positive ε₁, and just beyond it ε is 10 + 11i along c. Its upper end is set by the positive ε₁, and just beyond it ε is 17 + 17i along c."]}, "run_times": {"this_property": ["r²SCAN+rVV10 single point with independent-particle optics (16 atoms, 180 k-points, 270 bands, k·p interpolation between the k-points): 2.5 min on 16 vCPUs (Intel Xeon)."]}}